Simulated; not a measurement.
{"formula": "Ca2BiGaO6", "space_group": "P2_1/c", "property": "point defect", "of": {"defect": "Tm on Ca's site"}, "method": {"name": "HSE06 supercell at one k-point, with the atoms held where r²SCAN left them after a search in PBEsol, and corrected for its size, with the 4f electrons of Tm held in the core, as many as Tm³⁺ has", "program": "VASP 6.6.1, with our DFT code for the band gap and the permittivities, and pydefect 0.10.1 for the correction", "known_error": "This sort of defect wasn't checked systematically, but donors' levels deeper than 0.1 eV were 0.3 eV from measured ones on average, and anion vacancies' 0.5 eV; any level at which the 4f shell of Tm gains or loses an electron is missing, and so is any charge that needs one."}, "notes": ["Charges from +1 to −1 were calculated, in a supercell of 80 atoms whose images lie 11.0 Å apart. There, at one mean-value k-point, away from Γ, VASP relaxed ten defect structures with PBEsol, and then, with r²SCAN, the best at each charge that the defect held. A relaxation stops, often at its first step in the second functional, once it is predicted to gain under 4 meV more in the first or 8 meV in the second, and that gain is counted. One that runs out of steps may have up to 50 meV left. The size correction (after Kumagai and Oba) uses a static permittivity of 17 to 24 by axis.", "Only the nearest neighbours are listed, so longer bonds may be left out.", "A shallow level's depth isn't the hybrid's own, since the model takes its mass and permittivity from the study in r²SCAN. In such a compound of Bi, HSE06's gap may be too wide as well as too narrow, and the levels' depths err with it.", "The remaining notes are on the crystal's structure and ground state.", "The gap in r²SCAN is typically 20 to 30% too narrow, by our tests."], "caution": "Some of these results are doubtful; see the notes after them.", "structure": {"cell": {"a": 5.487, "b": 5.65, "c": 9.539, "beta": 124.71}, "sites": [["Ca", "4e", 0.2663, 0.0554, 0.7512], ["Bi", "2a", 0, 0, 0], ["Ga", "2d", 0.5, 0, 0.5], ["O", "4e", 0.1553, 0.0369, 0.2575], ["O", "4e", 0.2585, 0.6955, 0.0529], ["O", "4e", 0.3626, 0.2083, 0.0536]], "relaxed_in": "r²SCAN", "starting_structure": "a calculated one from the Alexandria database"}, "values": {"host_band_gap_eV": 2.75, "stable_charges": [1, 0], "further_charges_may_be_stable": true, "transition_levels": [{"charges": "+1/0", "above_valence_band_eV": 2.72, "below_conduction_band_eV": 0.02, "kind": "shallow donor"}]}, "ground_state": {"method": "r²SCAN", "program": "our DFT code", "energy_above_hull_meV_per_atom": 8, "magnetic_order": "none"}, "notes_on_the_results": {"notes": ["VASP then ran HSE06 on two of the defect's structures and on the perfect cell, with the atoms held. Those are the states that were stable in r²SCAN or might become so, and the hybrid hasn't tested any other charge. The valence-band top is the perfect cell's highest level, moved by r²SCAN's step from its k-point to the true top, and the gap of 2.7 eV is HSE06's by our DFT code. These values leave out spin–orbit coupling, which widens the ground state's gap by 0.02 eV.", "As the Fermi level rises through the gap, the defect's charge goes from +1 to 0. (+1/0) is shallow: no deeper state of its electron was found, and a hydrogen-like model with a calculated band mass of 0.62 free-electron masses binds it by roughly 0.023 eV. No negative state was found to be stable in the gap.", "Counting from the valence-band top, the study from r²SCAN's energies, in the same gap, has (+1/0) shallow, about 0.023 eV from the conduction-band bottom by a hydrogen-like model.", "At a charge of +1, it has 8 O at 2.26 to 2.62 Å, where Ca had 8 O at 2.33 to 2.80 Å.", "In HSE06 some of the charge is in a band at a charge of 0, so that state is left out.", "The 4f electrons of Tm are held in the core, so any band edge, level or trapping that they would bring is left out. At a charge of −1 the extra electrons spread widely from each of the search's usual starting structures that settled in PBEsol, whose conduction band lies too low. So four distorted starting structures were relaxed again at a k-point where that band lies 0.27 eV higher. None gave a settled structure with those electrons localised in the gap. A DX centre isn't ruled out.", "These further numbers aren't settled. A state at a charge of 0 isn't counted, since some of the charge is in a band. If it is counted, then by HSE06's own states, at +1 and 0, (+1/0) lies 0.24 eV inside the conduction band. The energy of so spread an electron depends on the cell. At its one k-point, the perfect crystal's lowest empty level lies 0.45 eV above the conduction-band bottom, and the electron gains up to 0.13 eV by exchange with itself."]}, "run_times": {"this_property": ["Our DFT code, r²SCAN single point (20 atoms, 36 k-points): 17 s on 4 vCPUs (Intel Xeon).", "Our DFT code, HSE06 single point with band energies (20 atoms, 40 k-points, bands at 3 k-points): 2.1 min on 16 vCPUs (Intel Xeon).", "Our DFT code, r²SCAN single point with band energies (20 atoms, 72 k-points, bands at 4 k-points): 31 s on 4 vCPUs (Intel Xeon).", "Our DFT code, r²SCAN DFPT Γ-point phonons, permittivity and Born charges with their ground state (20 atoms, 75 k-points, further k-points of its own for the field's response): 2.8 min on 16 vCPUs (Intel Xeon).", "pydefect, finite-size charge corrections, 10 runs: 2 to 3 s each on 4 vCPUs (AMD EPYC), summing to 21 s.", "Its runs, timed or not, include those on the perfect crystal, and the semilocal search for the defect's structures."]}}